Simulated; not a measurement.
{"material": "amorphous Si₀.₉Dy₀.₁O₁.₉₅ on monolayer WS₂", "family": "amorphous insulators on monolayer channels", "design": {"channel": "WS2", "host": "Si", "guest": "Dy", "share": 0.1, "nitrogen": 0}, "what": "one periodic stack of amorphous Si₀.₉Dy₀.₁O₁.₉₅ and monolayer WS₂, with two interfaces", "formula": "Dy4W12H8O86S24Si38", "method": "A stack is periodic, with one perfect trigonal prismatic sheet of 12 formula units between the two faces of a film of the insulator. The film was melted and quenched alone by the learned potential PET-MAD, with every mass set to 25 u, and four hydrogens on each face, which extra anions balance (two H₂O in an oxide). Restraints kept it within 21 Å, the anions apart, and each hydrogen on an anion near its face. That potential, with D3's dispersion, laid the sheet on the film and set the stack's height. Then r²SCAN+rVV10 relaxed its atoms for up to about eight steps at Γ, and r²SCAN at one other k-point lined up the sheet and the film's middle by the potentials at their atoms. The insulator's edges are medians over 6 cells of the glass alone, which PET-MAD quenched and r²SCAN relaxed. They are from PBE0 with 1/ε∞ of exact exchange, in one snapshot of PET-MAD's zero-point and 300 K vibrations. The sheet is cut from the 2H crystal, as r²SCAN+rVV10 relaxes that. Its edges are the free sheet's in HSE06, each moved as spin–orbit coupling moves r²SCAN's. The code is our DFT code, but for the crystal, the spin–orbit shifts and the glass's ε∞, which are VASP's.", "check_against_measurements": {"summary": "This method failed its check, against 20 barriers for holes by photoemission on MoS₂ and WS₂ of one or more layers. A change of insulator was 1.31 eV off (root mean square), where 0.5 was allowed and predicting no change gives 1.28. The values were 1.0 eV off, and the worst, one each of TiO₂ and ZnO, 2.5 eV. Three changes of channel on silica were 0.95 eV off, against 0.57. Six conduction edges by internal photoemission were from 0.4 eV too low to 1.4 eV too high. These figures are from before hydrogen was tethered to the anions in the melt. The channel's gap, which the barrier for electrons subtracts, is unchecked, as are the density, the permittivity and the bonds.", "properties": {}}, "known_limit": "Where our DFT code holds a lanthanide's 4f shell in the core, it uses pslibrary's PAW files with an added f projector. That projector was set by agreement with VASP, so a repeat in VASP isn't wholly independent.", "caveats": ["The barriers rest on the dipoles of the film's faces, which the potential and the assumed amount of hydrogen set, and the standard errors leave that out. The potential feels no long-range field, and nothing keeps a film unpolarised. So a stack's barriers are for the film's middle, between faces whose own can differ by 2 eV. An insulator that is grown on a sheet may meet it quite differently, and its screening of the sheet's gap isn't included.", "A stack has a gap if r²SCAN gives it over 0.3 eV at its one k-point. The others are averaged in, and the mean is unsound if they are the majority.", "The learned potential treated Dy as Y. DFT has Dy with its 4f shell in the core, so the edges leave out any 4f levels.", "By our own rule, a cell is partly crystallised if its cations' strongest Bragg peak is over half a perfect crystal's. Glassy ones have 0.15 to 0.4 of it, and some lie between.", "The hybrid's gaps of these glasses can miss those of real films by about 2 eV either way. Silica's is 9.9 eV against a measured 8.9 (Afanas'ev and Stesmans, 2000).", "The quick quench leaves defects in some films, such as molecules of water, or silicon with under four anions."], "against_photoemission": "This very pair wasn't compared. In the check's SiO₂ on monolayer WS₂, the barrier for holes is 0.97 eV above one group's measured value. In the check's SiO₂ on multilayer WS₂, the insulator's conduction edge over the channel's valence edge is 0.59 eV above one group's measured value, and the barrier for holes is 0.85 eV above one group's measured value. This design may miss by another amount.", "this_stack": {"electron_barrier_ev": 3.791, "hole_barrier_ev": 2.986, "r2scan_gap_at_one_k_point_ev": 2.334}, "mean_of_all_stacks": {"electron_barrier_ev": 2.61, "hole_barrier_ev": 4.168, "percent_with_a_gap": 100.0}, "partly_crystallised": false, "strongest_bragg_peak_of_the_cations": 0.195, "closest_pair_across_without_hydrogen": {"atoms": "S–O", "angstrom": 2.9}, "hydrogens_on_no_anion": 0, "oxygens_with_two_or_more_hydrogens": 0, "silicons_with_under_four_anions": 0, "quench_ps": 13.8, "structure_from_learned_potential": {"lattice_angstrom": [[10.97, 0.0, 0.0], [-5.485, 9.5, 0.0], [0.0, 0.0, 26.576]], "sites_fractional": [["W", 0.1776, 0.6415, 0.0539], ["S", 0.8438, 0.3082, 0.9944], ["S", 0.8441, 0.3071, 0.1109], ["W", 0.3433, 0.9747, 0.0532], ["S", 0.0107, 0.6417, 0.9951], ["S", 0.0093, 0.6421, 0.1123], ["W", 0.1766, 0.1409, 0.0527], ["S", 0.8446, 0.8079, 0.9951], ["S", 0.8428, 0.8081, 0.1122], ["W", 0.3434, 0.4742, 0.0522], ["S", 0.01, 0.1411, 0.994], ["S", 0.0109, 0.1421, 0.1116], ["W", 0.5108, 0.8088, 0.053], ["S", 0.1767, 0.4761, 0.9943], ["S", 0.1785, 0.4744, 0.1118], ["W", 0.5106, 0.3072, 0.0528], ["S", 0.1767, 0.9744, 0.9941], ["S", 0.1778, 0.977, 0.1121], ["W", 0.6772, 0.6408, 0.0529], ["S", 0.3441, 0.3072, 0.994], ["S", 0.3438, 0.308, 0.1107], ["W", 0.8435, 0.9753, 0.0532], ["S", 0.5111, 0.6422, 0.9938], ["S", 0.5098, 0.6403, 0.1102], ["W", 0.6758, 0.1401, 0.0531], ["S", 0.343, 0.8073, 0.9946], ["S", 0.3451, 0.8087, 0.1122], ["W", 0.843, 0.4746, 0.0532], ["S", 0.51, 0.1407, 0.994], ["S", 0.5101, 0.1416, 0.1118], ["W", 0.0112, 0.8097, 0.0535], ["S", 0.6776, 0.4748, 0.9941], ["S", 0.6761, 0.4742, 0.1119], ["W", 0.0116, 0.3085, 0.0527], ["S", 0.677, 0.9748, 0.9945], ["S", 0.6767, 0.9745, 0.112], ["O", 0.0349, 0.8408, 0.6868], ["O", 0.4751, 0.1955, 0.7747], ["O", 0.1376, 0.435, 0.7263], ["O", 0.6971, 0.2507, 0.2438], ["O", 0.1942, 0.943, 0.326], ["O", 0.6641, 0.1753, 0.3928], ["O", 0.2585, 0.0981, 0.5104], ["Dy", 0.1995, 0.5087, 0.5156], ["Si", 0.0261, 0.3706, 0.7713], ["O", 0.5347, 0.3804, 0.8491], ["Si", 0.8528, 0.3595, 0.2655], ["O", 0.2476, 0.3443, 0.5328], ["O", 0.8691, 0.5881, 0.724], ["O", 0.3759, 0.689, 0.4702], ["Si", 0.7549, 0.5532, 0.4942], ["O", 0.8344, 0.8381, 0.5503], ["Si", 0.8503, 0.1147, 0.7049], ["Si", 0.1468, 0.9774, 0.7169], ["O", 0.5615, 0.9973, 0.6126], ["O", 0.6306, 0.8712, 0.8217], ["O", 0.2741, 0.7715, 0.3648], ["Si", 0.7127, 0.8786, 0.5661], ["O", 0.1047, 0.6114, 0.4584], ["O", 0.5147, 0.6212, 0.2933], ["Si", 0.2463, 0.4573, 0.6816], ["O", 0.5883, 0.8526, 0.5281], ["O", 0.5218, 0.3095, 0.3983], ["O", 0.7314, 0.9654, 0.7275], ["O", 0.515, 0.177, 0.3161], ["Si", 0.8565, 0.6014, 0.3385], ["Si", 0.6949, 0.264, 0.5196], ["Si", 0.9189, 0.5888, 0.7814], ["O", 0.4412, 0.4741, 0.2114], ["Si", 0.0228, 0.6866, 0.4383], ["Si", 0.5304, 0.1645, 0.2569], ["Si", 0.579, 0.4749, 0.3992], ["O", 0.9, 0.2209, 0.7525], ["O", 0.9364, 0.4564, 0.2141], ["O", 0.9038, 0.6824, 0.4754], ["Si", 0.4819, 0.8526, 0.4855], ["O", 0.3591, 0.5247, 0.8046], ["Si", 0.1131, 0.1562, 0.6432], ["Si", 0.7145, 0.0969, 0.4331], ["O", 0.2705, 0.9547, 0.7404], ["O", 0.7397, 0.2559, 0.5773], ["O", 0.0932, 0.3384, 0.8204], ["Si", 0.3834, 0.0694, 0.5272], ["Si", 0.7234, 0.1233, 0.6093], ["O", 0.1843, 0.3256, 0.6441], ["Si", 0.7588, 0.6975, 0.5875], ["O", 0.8348, 0.6613, 0.6317], ["O", 0.3994, 0.937, 0.5048], ["O", 0.8459, 0.8325, 0.8113], ["O", 0.4526, 0.5055, 0.3829], ["O", 0.966, 0.0923, 0.6752], ["O", 0.5301, 0.2116, 0.5136], ["Si", 0.3677, 0.3205, 0.2372], ["Si", 0.6433, 0.5348, 0.8264], ["O", 0.0752, 0.9993, 0.7668], ["O", 0.9459, 0.5984, 0.3851], ["O", 0.0375, 0.0275, 0.2794], ["O", 0.0322, 0.7495, 0.798], ["O", 0.7353, 0.1641, 0.4886], ["O", 0.923, 0.7505, 0.3085], ["O", 0.7964, 0.0416, 0.584], ["Si", 0.4382, 0.0583, 0.7401], ["O", 0.5848, 0.9354, 0.4374], ["Dy", 0.2394, 0.5871, 0.4012], ["O", 0.3827, 0.0363, 0.3974], ["O", 0.9307, 0.2923, 0.2929], ["O", 0.1041, 0.3749, 0.4442], ["Si", 0.4221, 0.9969, 0.632], ["O", 0.6362, 0.5361, 0.4538], ["Si", 0.2442, 0.8963, 0.3768], ["O", 0.6439, 0.652, 0.8648], ["Si", 0.4152, 0.2338, 0.8242], ["O", 0.2819, 0.2551, 0.8141], ["O", 0.7108, 0.646, 0.2243], ["O", 0.273, 0.4025, 0.8936], ["O", 0.0877, 0.8403, 0.2341], ["Si", 0.4618, 0.575, 0.7556], ["O", 0.0685, 0.9459, 0.867], ["O", 0.5485, 0.7589, 0.2092], ["Si", 0.0655, 0.8993, 0.2874], ["O", 0.9783, 0.482, 0.7873], ["O", 0.7972, 0.9204, 0.8987], ["O", 0.2051, 0.1082, 0.6781], ["Si", 0.5953, 0.8894, 0.7635], ["O", 0.0496, 0.6211, 0.654], ["Si", 0.2029, 0.6763, 0.6275], ["O", 0.4495, 0.2349, 0.2274], ["Si", 0.9473, 0.6763, 0.6736], ["O", 0.1226, 0.8481, 0.4199], ["O", 0.2794, 0.5966, 0.6523], ["O", 0.477, 0.098, 0.6817], ["O", 0.3621, 0.106, 0.8656], ["Dy", 0.088, 0.2323, 0.3111], ["Si", 0.5605, 0.63, 0.2342], ["Si", 0.3947, 0.4914, 0.3253], ["O", 0.2997, 0.8403, 0.6446], ["O", 0.8512, 0.496, 0.2925], ["O", 0.5149, 0.9791, 0.7644], ["Si", 0.0111, 0.8834, 0.8112], ["O", 0.8668, 0.1229, 0.4174], ["O", 0.7898, 0.5374, 0.8206], ["O", 0.6482, 0.7472, 0.6083], ["O", 0.4659, 0.0036, 0.237], ["Si", 0.1691, 0.1758, 0.5288], ["O", 0.2428, 0.4773, 0.3292], ["O", 0.7798, 0.4198, 0.4964], ["O", 0.5964, 0.5603, 0.7713], ["O", 0.2022, 0.236, 0.2206], ["O", 0.4981, 0.7326, 0.7418], ["Si", 0.0363, 0.2055, 0.4343], ["Si", 0.2522, 0.3796, 0.8332], ["Dy", 0.902, 0.6521, 0.2182], ["O", 0.3693, 0.0594, 0.5882], ["O", 0.1859, 0.6431, 0.5694], ["O", 0.1031, 0.1094, 0.5853], ["O", 0.7872, 0.1795, 0.6645], ["Si", 0.5203, 0.1719, 0.3767], ["O", 0.3884, 0.476, 0.7076], ["O", 0.1097, 0.1875, 0.3847], ["O", 0.0466, 0.1291, 0.4856], ["O", 0.698, 0.5509, 0.3555], ["Si", 0.7278, 0.8205, 0.8502], ["O", 0.7002, 0.566, 0.549], ["O", 0.3612, 0.3416, 0.2986], ["H", 0.3643, 0.9485, 0.2366], ["H", 0.5168, 0.8104, 0.2295], ["H", 0.1441, 0.1356, 0.2304], ["H", 0.9285, 0.4029, 0.1838], ["H", 0.1698, 0.9985, 0.8723], ["H", 0.3693, 0.4505, 0.9048], ["H", 0.4196, 0.0637, 0.8705], ["H", 0.8945, 0.9463, 0.9041]]}, "structure_after_r2scan": {"lattice_angstrom": [[10.97, 0.0, 0.0], [-5.485, 9.5, 0.0], [0.0, 0.0, 26.576]], "sites_fractional": [["W", 0.2026, 0.635, 0.0544], ["S", 0.8686, 0.3012, 0.9948], ["S", 0.8698, 0.3008, 0.1121], ["W", 0.3688, 0.9682, 0.0538], ["S", 0.0363, 0.6352, 0.995], ["S", 0.0348, 0.6363, 0.1132], ["W", 0.2019, 0.1342, 0.053], ["S", 0.8697, 0.8017, 0.9947], ["S", 0.8686, 0.8005, 0.1129], ["W", 0.3686, 0.4678, 0.0531], ["S", 0.0346, 0.1343, 0.9941], ["S", 0.0356, 0.1342, 0.1123], ["W", 0.5356, 0.8015, 0.0538], ["S", 0.2017, 0.4697, 0.9949], ["S", 0.2032, 0.4675, 0.113], ["W", 0.5361, 0.3014, 0.0536], ["S", 0.2025, 0.9676, 0.9942], ["S", 0.2029, 0.9696, 0.1128], ["W", 0.7027, 0.6343, 0.0531], ["S", 0.3698, 0.3011, 0.9942], ["S", 0.3682, 0.3006, 0.1117], ["W", 0.8681, 0.968, 0.0536], ["S", 0.536, 0.6353, 0.9941], ["S", 0.536, 0.6337, 0.1113], ["W", 0.7014, 0.1339, 0.054], ["S", 0.3683, 0.8008, 0.9949], ["S", 0.3697, 0.8023, 0.1131], ["W", 0.869, 0.4684, 0.0537], ["S", 0.5357, 0.1345, 0.9946], ["S", 0.5351, 0.1348, 0.113], ["W", 0.0364, 0.8026, 0.0537], ["S", 0.7028, 0.4677, 0.9943], ["S", 0.7028, 0.4688, 0.1131], ["W", 0.0366, 0.3017, 0.0534], ["S", 0.7011, 0.9685, 0.9951], ["S", 0.7017, 0.9674, 0.1132], ["O", 0.0368, 0.8462, 0.6859], ["O", 0.4801, 0.2034, 0.7742], ["O", 0.1275, 0.4312, 0.7255], ["O", 0.6852, 0.2459, 0.2422], ["O", 0.1863, 0.9368, 0.3226], ["O", 0.6556, 0.181, 0.3945], ["O", 0.2492, 0.0969, 0.5099], ["Dy", 0.1993, 0.5127, 0.5152], ["Si", 0.0193, 0.3712, 0.7715], ["O", 0.5304, 0.3849, 0.8491], ["Si", 0.8387, 0.3551, 0.2658], ["O", 0.2434, 0.3453, 0.5318], ["O", 0.8679, 0.5932, 0.7235], ["O", 0.3728, 0.692, 0.4696], ["Si", 0.7473, 0.5572, 0.4941], ["O", 0.8307, 0.8452, 0.5501], ["Si", 0.8447, 0.1191, 0.7049], ["Si", 0.145, 0.9839, 0.7161], ["O", 0.5564, 0.0002, 0.6123], ["O", 0.6308, 0.8775, 0.8211], ["O", 0.2682, 0.7713, 0.3646], ["Si", 0.7089, 0.8857, 0.5658], ["O", 0.1, 0.6152, 0.4578], ["O", 0.5016, 0.6168, 0.2935], ["Si", 0.2405, 0.4599, 0.6818], ["O", 0.5844, 0.8589, 0.5277], ["O", 0.5094, 0.3108, 0.4004], ["O", 0.7269, 0.9671, 0.726], ["O", 0.5147, 0.1893, 0.317], ["Si", 0.843, 0.5964, 0.3388], ["Si", 0.6866, 0.2664, 0.5195], ["Si", 0.9162, 0.5928, 0.781], ["O", 0.4282, 0.4678, 0.212], ["Si", 0.0149, 0.6866, 0.437], ["Si", 0.5203, 0.1626, 0.2582], ["Si", 0.5674, 0.4765, 0.4004], ["O", 0.8897, 0.2224, 0.7533], ["O", 0.926, 0.456, 0.2156], ["O", 0.8967, 0.6838, 0.4744], ["Si", 0.4769, 0.8562, 0.485], ["O", 0.354, 0.5285, 0.8051], ["Si", 0.1092, 0.1623, 0.6427], ["Si", 0.7092, 0.1025, 0.4333], ["O", 0.2695, 0.965, 0.7412], ["O", 0.7311, 0.2602, 0.5775], ["O", 0.0885, 0.3382, 0.8198], ["Si", 0.3748, 0.0693, 0.5266], ["Si", 0.7175, 0.1282, 0.6094], ["O", 0.1813, 0.332, 0.6426], ["Si", 0.7546, 0.7051, 0.5875], ["O", 0.8307, 0.6707, 0.6321], ["O", 0.3913, 0.9373, 0.504], ["O", 0.8424, 0.8339, 0.8101], ["O", 0.4401, 0.5057, 0.3836], ["O", 0.9636, 0.1008, 0.6755], ["O", 0.5216, 0.2111, 0.5128], ["Si", 0.3556, 0.3152, 0.2384], ["Si", 0.6397, 0.5389, 0.8261], ["O", 0.0693, 0.0029, 0.7654], ["O", 0.9353, 0.5945, 0.3848], ["O", 0.022, 0.0236, 0.2825], ["O", 0.03, 0.7535, 0.7976], ["O", 0.7318, 0.1688, 0.4892], ["O", 0.9127, 0.7432, 0.307], ["O", 0.7925, 0.0487, 0.5837], ["Si", 0.4377, 0.0648, 0.7396], ["O", 0.5804, 0.9404, 0.4372], ["Dy", 0.2344, 0.5878, 0.4011], ["O", 0.3729, 0.037, 0.3954], ["O", 0.9169, 0.2886, 0.2936], ["O", 0.0998, 0.3781, 0.4446], ["Si", 0.417, 0.0001, 0.6317], ["O", 0.6262, 0.5404, 0.4548], ["Si", 0.2358, 0.8955, 0.3749], ["O", 0.641, 0.6565, 0.8644], ["Si", 0.4144, 0.2392, 0.8226], ["O", 0.2817, 0.2599, 0.8099], ["O", 0.697, 0.6464, 0.2242], ["O", 0.2689, 0.3935, 0.8925], ["O", 0.0697, 0.8416, 0.2317], ["Si", 0.4562, 0.5778, 0.7559], ["O", 0.0667, 0.9525, 0.8654], ["O", 0.5214, 0.7468, 0.2084], ["Si", 0.0527, 0.8967, 0.2866], ["O", 0.9759, 0.486, 0.7877], ["O", 0.8004, 0.9231, 0.898], ["O", 0.2021, 0.115, 0.6775], ["Si", 0.5923, 0.893, 0.7629], ["O", 0.0434, 0.6243, 0.6516], ["Si", 0.1997, 0.6804, 0.6278], ["O", 0.4359, 0.2284, 0.2283], ["Si", 0.9444, 0.6818, 0.6729], ["O", 0.112, 0.8472, 0.4171], ["O", 0.2748, 0.6026, 0.6547], ["O", 0.473, 0.1031, 0.6808], ["O", 0.3569, 0.1104, 0.8637], ["Dy", 0.0747, 0.2302, 0.3122], ["Si", 0.5444, 0.6253, 0.234], ["Si", 0.3821, 0.4877, 0.3256], ["O", 0.2953, 0.8441, 0.6452], ["O", 0.8312, 0.488, 0.2931], ["O", 0.5119, 0.9827, 0.7634], ["Si", 0.0081, 0.8872, 0.8099], ["O", 0.8616, 0.13, 0.4167], ["O", 0.786, 0.541, 0.8199], ["O", 0.6433, 0.7544, 0.6079], ["O", 0.4541, 0.9985, 0.2424], ["Si", 0.1618, 0.1765, 0.5284], ["O", 0.2301, 0.4738, 0.3291], ["O", 0.7688, 0.4218, 0.4959], ["O", 0.5913, 0.5633, 0.7711], ["O", 0.1898, 0.2326, 0.222], ["O", 0.4931, 0.7354, 0.7422], ["Si", 0.0307, 0.2087, 0.4344], ["Si", 0.2482, 0.3796, 0.8319], ["Dy", 0.8869, 0.648, 0.22], ["O", 0.3626, 0.0604, 0.5876], ["O", 0.1886, 0.6472, 0.5695], ["O", 0.0963, 0.1122, 0.5851], ["O", 0.7815, 0.1841, 0.6645], ["Si", 0.5117, 0.1761, 0.3775], ["O", 0.3809, 0.477, 0.7085], ["O", 0.1049, 0.1893, 0.3855], ["O", 0.0376, 0.1309, 0.4859], ["O", 0.6864, 0.5512, 0.3567], ["Si", 0.7265, 0.8245, 0.8494], ["O", 0.6967, 0.5731, 0.5493], ["O", 0.3499, 0.3376, 0.2997], ["H", 0.353, 0.9413, 0.2453], ["H", 0.5054, 0.8086, 0.2297], ["H", 0.1313, 0.1317, 0.2297], ["H", 0.9275, 0.4056, 0.1858], ["H", 0.1683, 0.0081, 0.87], ["H", 0.3652, 0.4363, 0.9036], ["H", 0.4124, 0.0661, 0.8693], ["H", 0.8998, 0.9538, 0.9002]]}, "definitions": "The barrier for holes is the channel's valence edge less the insulator's, and that for electrons is the insulator's conduction edge less the channel's. By our own rule, the glass's valence edge passes over one filled level for every 20 anions, which in oxides usually puts it 0.2 to 0.7 eV under the highest, and with nitrogen can put it further. Its conduction edge passes over up to as many empty levels that are spread over fewer than ten atoms.", "run_times": ["r²SCAN and HSE06 on the channel in our DFT code, 2 runs (3 to 12 atoms): 22 to 28 s each on 16 vCPUs (AMD EPYC, Intel Xeon).", "melt, quench and vibrations of the glass with PET-MAD, 6 runs (115 atoms): 2,038 to 2,723 s each on 4 vCPUs (AMD EPYC).", "r²SCAN relaxation of the glass in our DFT code, 6 runs (115 atoms): 139 to 423 s each on 16 vCPUs (AMD EPYC, Intel Xeon).", "levels of the glass in our DFT code, once with HSE06 and twice with dielectric-dependent PBE0, 6 runs (115 atoms): 228 to 382 s each on 16 vCPUs (AMD EPYC, Intel Xeon).", "melt and quench of the film with PET-MAD, 16 runs (136 atoms): 993 to 2,637 s each on 4 vCPUs (AMD EPYC, Intel Xeon).", "relaxation of the sheet on the film with PET-MAD and D3, 16 runs (172 atoms): 380 to 764 s each on 4 vCPUs (AMD EPYC, Intel Xeon).", "r²SCAN+rVV10 relaxation of the stack in our DFT code, 16 runs (172 atoms): 60 to 128 s each on 16 vCPUs (AMD EPYC, Intel Xeon)."]}